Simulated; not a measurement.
{"formula": "Hf3Ni4Sb4", "space_group": "I-42m", "property": "Seebeck coefficient against doping and temperature", "of": {"carriers": "electrons"}, "method": {"name": "Boltzmann equation at a constant relaxation time, on r²SCAN's bands with spin–orbit coupling", "program": "The DFT code and BoltzTraP2 26.3.1", "known_error": "In our tests on 18 doped crystals with gaps under 1 eV in r²SCAN, it missed 76 measured coefficients by 24 μV/K in the median, and nine in ten by under 100."}, "notes": ["BoltzTraP2 interpolated the bands from 292 k-points that symmetry leaves distinct, and misses further points near the edges by about 3 meV.", "In an intermetallic compound of a transition metal, HSE06 can make the gap far too wide.", "Each mass is that of one parabolic band with as many electrons and the same conductivity or Seebeck coefficient. Those are of the electrons alone, and count the undoped crystal's own among them.", "The values without an axis are for grains of all orientations side by side.", "While one sign of carrier conducts, the coefficient depends on how the relaxation time changes with energy, and not on its length. The second set of values has scattering in proportion to the density of states, which in doped crystals missed measurements by more, nearly always falling short, and sometimes had the wrong sign.", "Doping only moves the Fermi level in the static crystal's bands, which is crude at 10²¹ per cm³. Phonon drag and polarons are left out, and whether the crystal can be so doped or so heated isn't calculated."], "caution": "Some of these results are doubtful; see the notes after them.", "values": {"net_doping_per_cm3": [1e+18, 1e+19, 1e+20, 1e+21], "seebeck_coefficient_microvolt_per_K": {"300 K": [-574, -377, -189, -55], "600 K": [-632, -466, -271, -106], "900 K": [-179, -429, -323, -146]}, "seebeck_coefficient_with_scattering_by_density_of_states_microvolt_per_K": {"300 K": [-522, -327, -149, -30], "600 K": [-600, -415, -223, -60], "900 K": [-350, -423, -268, -92]}, "seebeck_coefficient_by_axis_microvolt_per_K": {"a": {"300 K": [-594, -396, -204, -61], "600 K": [-633, -483, -287, -117], "900 K": [-88, -414, -340, -160]}, "c": {"300 K": [-561, -364, -177, -48], "600 K": [-632, -450, -256, -91], "900 K": [-316, -446, -304, -127]}}, "conductivity_over_relaxation_time_1e18_per_ohm_m_s": {"300 K": [0.035, 0.35, 3.6, 36], "600 K": [0.037, 0.36, 3.6, 35], "900 K": [0.22, 0.42, 3.5, 34]}, "conductivity_over_relaxation_time_by_axis_1e18_per_ohm_m_s": {"a": {"300 K": [0.022, 0.22, 2.4, 30], "600 K": [0.027, 0.26, 2.7, 30], "900 K": [0.2, 0.34, 2.8, 29]}, "c": {"300 K": [0.061, 0.61, 5.9, 49], "600 K": [0.057, 0.55, 5.4, 47], "900 K": [0.27, 0.58, 4.9, 43]}}, "undoped_seebeck_coefficient_microvolt_per_K": {"600 K": -72, "900 K": -112}, "undoped_seebeck_coefficient_with_scattering_by_density_of_states_microvolt_per_K": {"600 K": -394, "900 K": -315}, "undoped_seebeck_coefficient_by_axis_microvolt_per_K": {"a": {"600 K": 113, "900 K": -14}, "c": {"600 K": -357, "900 K": -267}}, "undoped_conductivity_over_relaxation_time_1e18_per_ohm_m_s": {"600 K": 0.0098, "900 K": 0.21}, "undoped_conductivity_over_relaxation_time_by_axis_1e18_per_ohm_m_s": {"a": {"600 K": 0.0089, "900 K": 0.2}, "c": {"600 K": 0.012, "900 K": 0.25}}, "undoped_carriers_of_each_sign_per_cm3": {"600 K": 1.5e+17, "900 K": 3.7e+18}, "fermi_level_above_the_conduction_band_bottom_eV": {"300 K": [-0.1, -0.04, 0.03, 0.2], "600 K": [-0.26, -0.15, -0.02, 0.18], "900 K": [-0.34, -0.26, -0.08, 0.16]}, "conductivity_mass_in_electron_masses": {"300 K": [0.81, 0.81, 0.79, 0.78], "600 K": [0.79, 0.79, 0.78, 0.8], "900 K": [0.8, 0.8, 0.8, 0.83]}, "seebeck_mass_in_electron_masses": {"300 K": [1.9, 1.9, 1.9, 1.9], "600 K": [1.9, 1.9, 1.9, 1.9], "900 K": [1.9, 1.9, 1.9, 2.0]}, "highest_power_factor_over_relaxation_time_1e10_W_per_m_K2_s": {"300 K": 14, "600 K": 40, "900 K": 72}, "doping_at_that_power_factor_per_cm3": {"300 K": 2e+20, "600 K": 7e+20, "900 K": 1e+21}, "seebeck_coefficient_at_that_power_factor_microvolt_per_K": {"300 K": -131, "600 K": -123, "900 K": -146}, "gap_of_these_bands_eV": 0.77}, "structure": {"cell": {"a": 6.04, "c": 11.932}, "sites": [["Hf", "2a", 0, 0, 0], ["Hf", "4d", 0, 0.5, 0.25], ["Ni", "8i", 0.2393, 0.2393, 0.1292], ["Sb", "4c", 0, 0.5, 0], ["Sb", "4e", 0, 0, 0.2627]], "relaxed_in": "r²SCAN", "starting_structure": "a calculated one from the Open Quantum Materials Database"}, "ground_state": {"method": "r²SCAN", "program": "dft", "energy_above_hull_meV_per_atom": 0, "magnetic_order": "none"}, "notes_on_the_results": {"notes": ["The undoped crystal's own electrons and holes change the coefficient by 10 μV/K or more up to 10¹⁸ per cm³ at 600 K and up to 10¹⁹ at 900 K, and the second set's often at heavier doping and lower temperature too. Those values hang on the gap, and on giving electrons and holes the same relaxation time. HSE06 gives these bands a gap of 0.84 eV.", "The bands have a gap of 0.77 eV, against a gap of 0.79 eV without spin–orbit coupling.", "Within 0.3 eV of their bottom, the conduction bands have minima at the zone-boundary point k = (0, 0, 1) (one valley) and at the zone-boundary point k = (0, 0, 1) (one valley, shared by 2 bands, 0.02 eV higher). Here k is in the reciprocal axes of the conventional cell. Valleys with a barrier of under 15 meV between them count as one.", "The undoped values hang on the gap, and the coefficient above all on the assumption that electrons and holes have the same relaxation time. At 300 K the gap is too wide for the sums to give them.", "The highest power factor is sought among the dopings of 10¹⁷ to 10²¹ per cm³ that give the coefficient the carriers' own sign, and leave the Fermi level within 0.5 eV of the gap. At 900 K it is still rising at one of those limits.", "The remaining notes are on the crystal's structure and ground state.", "Without spin–orbit coupling, a narrow gap in r²SCAN of a compound of Sb, Te, Hg or Tl can be too wide as well as too narrow."]}, "run_times": {"this_property": ["r²SCAN+SOC single point with band energies, 4 runs (11 atoms, 5×5×5 k-mesh): from 18 s (bands at 3 k-points) to 94 s (bands at 181 k-points) on 16 vCPUs (AMD EPYC), summing to 3.2 min.", "BoltzTraP2, band interpolation and Boltzmann transport (11 atoms, 24 bands, 292 irreducible k-points): 18 s on 4 vCPUs (AMD EPYC).", "BoltzTraP2, band interpolation and search for valleys (11 atoms, 24 bands, 292 irreducible k-points): 15 s on 4 vCPUs (AMD EPYC).", "Together these used 53 vCPU-minutes."]}}